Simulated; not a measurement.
{"formula": "C3H7N2NaO5", "space_group": "P2_12_12_1", "property": "effective masses", "method": {"name": "r²SCAN+rVV10 without spin–orbit coupling or phonons, as the bare bands' conductivity masses, averaged over each edge's carriers at 300 K", "program": "The DFT code and BoltzTraP2 26.3.1"}, "notes": ["A carrier's mass is the harmonic mean over directions.", "The distance to the next band is the least at one k-point, among the states within 0.1 eV of the edge.", "Values are capped at 50 mₑ. A heavier mass is only rough, and the interpolation's noise can make it far too light.", "The remaining notes are on the crystal's structure and ground state.", "The gap in r²SCAN+rVV10 is typically 20 to 30% too narrow, by our tests."], "caution": "Some of these results are doubtful; see the notes after them.", "structure": {"cell": {"a": 5.304, "b": 8.932, "c": 13.445}, "sites": [["Na", "4a", 0.2457, 0.0435, 0.2626], ["C", "4a", 0.1361, 0.9457, 0.0097], ["C", "4a", 0.1494, 0.4551, 0.5022], ["C", "4a", 0.2291, 0.6158, 0.5216], ["O", "4a", 0.0366, 0.7754, 0.2653], ["O", "4a", 0.0541, 0.2179, 0.7579], ["O", "4a", 0.2248, 0.9767, 0.094], ["O", "4a", 0.2354, 0.0888, 0.4343], ["O", "4a", 0.2519, 0.428, 0.7354], ["N", "4a", 0.2258, 0.6012, 0.9108], ["N", "4a", 0.2431, 0.7107, 0.253], ["H", "4a", 0.0337, 0.5729, 0.9109], ["H", "4a", 0.069, 0.3808, 0.0353], ["H", "4a", 0.1334, 0.6595, 0.5871], ["H", "4a", 0.1828, 0.6862, 0.4577], ["H", "4a", 0.2098, 0.3844, 0.5637], ["H", "4a", 0.1958, 0.4453, 0.3482], ["H", "4a", 0.2413, 0.7162, 0.906]], "relaxed_in": "r²SCAN+rVV10", "starting_structure": "a measured one from the Crystallography Open Database"}, "values": {"electron_mass_mₑ": 5.7, "electron_masses_by_direction_mₑ": {"along b": 3.8, "along a": 4.0, "along c": "over 50"}, "electron_density_of_states_mass_mₑ": 7.6, "effective_density_of_conduction_states_at_300_K_per_cm3": 5.3e+20, "conduction_bottom_at": "Γ", "distance_to_the_next_conduction_band_eV": 0.0, "hole_mass_mₑ": 3.7, "hole_masses_by_direction_mₑ": {"along b": 2.4, "along a": 2.6, "along c": "over 50"}, "hole_density_of_states_mass_mₑ": 6.0, "effective_density_of_valence_states_at_300_K_per_cm3": 3.7e+20, "valence_top_at": "Γ", "distance_to_the_next_valence_band_eV": 0.0}, "ground_state": {"method": "r²SCAN+rVV10", "program": "dft", "energy_above_hull_meV_per_atom": 318, "magnetic_order": "none"}, "notes_on_the_results": {"notes": ["Electrons, whose edge lies at Γ: 3.79 mₑ along b, 4.05 along a and 74 along c, with a harmonic mean of 5.72. Their density-of-states mass, with all bands and valleys, is 7.64 mₑ. At the edge's own wavevector, the next band lies 0.01 eV higher. Among the states within 0.1 eV of the edge, that vertical distance falls to zero.", "Holes, whose edge lies at Γ: 2.42 mₑ along b, 2.57 along a and 25000 along c, with a harmonic mean of 3.73. Their density-of-states mass, with all bands and valleys, is 6.04 mₑ. Two bands meet at the edge, to within 5 meV."], "on_the_method": {"known_error": "We have no test on bands as narrow as its electrons' and holes', whose masses depend strongly on the functional, and whose real carriers often hop as small polarons."}}, "run_times": {"this_property": ["r²SCAN+rVV10 single point with band energies, 6 runs (72 atoms, 16 k-points): from 11 s (bands at 2 k-points) to 2.3 min (bands at 320 k-points) on 16 vCPUs (AMD EPYC), summing to 7.0 min.", "BoltzTraP2, band interpolation and Boltzmann transport (72 atoms, 12 bands, 144 irreducible k-points): 4 s on 4 vCPUs (AMD EPYC).", "Together these used 1.9 vCPU-hours."]}}